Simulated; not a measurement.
{"property": "core-level binding energies and their shifts (XPS)", "surface": "dried amorphous SiO₂, with strained, exposed Si and 1.4 free OH per nm²", "series": ["Core levels after adsorption of compounds of Hf on dried amorphous SiO₂, with strained, exposed Si and 1.4 free OH per nm², changing the ligands", "Core levels after adsorption of HfCp2Me2 on amorphous SiO₂, changing how the surface is ended"], "slab": "The slab was cut from a glass that the learned potential PET-MAD-S 1.6 quenched from the melt, and that r²SCAN+rVV10 relaxed to zero stress. Its lower part is held, and the cut bonds there are capped with H or OH. That potential chose which silanols to condense, and annealed the top, and r²SCAN+rVV10 then chose among several forms. Here its cell has 58 O, 29 Si, 24 H, Hf and 12 C in all, on 1.45 nm², which makes 0.69 of the added species per nm². This is one patch of 1.5 nm² of one glass, whose sites differ from each other and from other patches'. It has strained small rings, and hollows about 5 Å deep. Its two silanols are a vicinal pair, with no hydrogen bond. One top Si is strongly flattened, and may be unusually reactive. The clean face is metastable, as a rearranged form of a slab of 95 atoms lies about 2.4 eV lower in r²SCAN+rVV10.", "definition": "A binding energy is the energy that takes one electron out of that atom's core shell, with the other electrons relaxed and the nuclei held, as in the main line of an X-ray photoelectron spectrum (XPS). It counts from the clean face's vacuum level, with the substrate's own lines held where they are on the clean face, as spectra are aligned in practice. A measured spectrum counts from the sample's Fermi level, and so lies several eV lower, so it's the distances between the lines here, the substrate's included, that compare with one. A shift is this line less the other, so that a positive one is a higher binding energy. Its initial-state part is the change in the depth of the shell's Kohn–Sham level without a hole, and its final-state part is the rest, which is negative where the hole is better screened. Satellites, multiplets and vibrations are left out.", "method": "Plane-wave PAW DFT in VASP 6.6.1, in r²SCAN, HSE06 and PBEsol, all on that one structure, with a cutoff of 450 eV, real-space projectors, Gaussian smearing of 0.05 eV, the Γ point, and the Coulomb kernel cut off across the vacuum. The PAW files are O, Si_GW, H, Hf_sv_GW and C. Each energy is the difference of two self-consistent total energies, with and without the hole (ΔSCF). The hole is spherical and has no spin, and the rest of the core is frozen. The runs have no spin. The electron leaves the slab. Our own classical correction turns the thin slab, with a hole in every cell, into a thick solid with one hole. It treats the hole as a charge in a layered dielectric (after Komsa and Pasquarello, Phys. Rev. Lett. 110, 095505, 2013), whose permittivity is the slab's own answer to a field in r²SCAN. With a hole the bands' fillings are held, with few or no empty bands, so VASP's warnings of too few bands and of their order are expected. The energy is minimised until a step gains under 3 meV, or for at most 16 steps (twice, if those still gain over 30), in PBEsol from the ground state's orbitals, and then in each other functional from the last one's. That aims at the state which grows out of the ground state, though where the hole pulls an empty level down, electrons can drift into it. Charges are Bader's, from critic2, and count the hole's own. They're only a rough guide to a shift, since a hole makes its atom's basin swell, and the border between two atoms of one element moves easily. So a species' gain of Bader electrons overstates what the hole draws from the slab, most of all where its atom is bonded to the surface. A bond here is a distance within about 0.4 Å of the sum of two covalent radii.", "scale": "The calculation gives only differences, so each functional is made to match one measured line of each element, which no shift depends on: Hf 4f7/2 at 14.2 eV from the Fermi level in hafnium (as given by the X-Ray Data Booklet), with HSE06 made to match r²SCAN on HfCl4 gas instead; C 1s at 290.84 eV in CH4 gas (as given by Wang and Chong, 2025); Si 2p3/2 at 107.1 eV in SiH4 gas (our estimate from the 107.3 eV that Ozaki et al., 2016 give for Si 2p, which we take for the doublet's centre); O 1s at 539.9 eV in H2O gas (as given by Ozaki et al., 2016). ", "known_errors": "Our lab check was on OH, water and small molecules on oxides, half of them on TiO₂. r²SCAN missed 14 measured shifts between two lines of one element in one sample by 0.30 eV on average, or 11% of their mean size (HSE06 by 0.31 eV and PBEsol by 0.29 eV), and by 1.1 at most, and had the right sign in 14 of the 14 of 0.2 eV or more. It missed 4 distances between lines of unlike elements by 0.34 eV on average, or 0.16% (HSE06 by 0.26 eV and PBEsol by 0.53 eV), and by 0.5 at most. That met our own marks. It had no case like this one, with such a species on this sort of substrate, so these values' errors may be larger. A transition metal's own line in a compound is less sure: r²SCAN missed 6 measured shifts of Ti, Cr, Fe and Co between gases by 0.45 eV on average, or 18% (HSE06 by 0.30 eV). The scale of Hf is set in a metallic crystal, and carries over to other materials less well. On such scales r²SCAN's binding energies of gases were off from measurements by -0.1 to +0.1 eV for Sn, -1.2 to -0.3 eV for Ti, -1.1 to -0.3 eV for Cr, +0.3 to +0.4 eV for Fe and +0.2 to +0.9 eV for Co (at most 0.3%), and no other element was tested. A distance between such a line and another element's has that error too, and shifts between like compounds should be surer. On the molecules by which we chose the PAW files, r²SCAN's shifts differed on average from those of all-electron PySCF, whose whole core relaxes, by 0.04 eV for Hf (2%; 3 molecules; 0.25 eV in the final-state part alone), 0.05 eV for C (1%; 10 molecules; 0.03 eV in the final-state part alone), 0.18 eV for Si (7%; 6 molecules; 0.11 eV in the final-state part alone) and 0.03 eV for O (2%; 8 molecules; 0.05 eV in the final-state part alone). In tests on a few insulators and semiconductors, a line moved by 0.03 eV on average and 0.16 at most with the holes twice as far apart, at the same coverage (21 holes, in PBEsol); by 0.03 eV on average and 0.10 at most with a thicker slab (9 holes, in PBEsol); by 0.01 eV on average and 0.08 at most with a finer k-mesh (15 holes, in PBEsol); by 0.03 eV on average and 0.13 at most with a cutoff of 600 eV and exact projectors (9 holes, in r²SCAN). Between our thin slabs of one compound, the distance of the substrate's own lines from each other varies by up to about 0.4 eV (0.7 in SrTiO₃). No shift of a surface species from a free molecule was checked against measurements, and such a one also has the error of the face's vacuum level. The lines are for this coverage, and include the field of the species in the other cells. In three PBEsol tests outside metals, a quarter of the coverage moved a line by 0.14 to 0.37 eV, or 14 to 27% of the species' change to the vacuum level. A line also depends on its structure: bonds 0.02 Å shorter moved one molecule's Hf 4f by 0.22 eV.", "substrate": {"about": "Its own lines are of a hole on one atom near the clean slab's middle, which is only 5 Å under its outermost atoms, moved by their initial-state shifts to the mean of that element's atoms there.", "binding_energy_eV": {"Si 2p3/2": {"r²SCAN": 108.81, "HSE06": 108.85, "PBEsol": 108.57}, "O 1s": {"r²SCAN": 538.17, "HSE06": 538.16, "PBEsol": 538.18}}, "standard_deviation_of_those_atoms'_levels_in_r²SCAN_eV": {"Si": 0.18, "O": 0.16}, "electronic_permittivity_in_the_slab's_middle_in_r²SCAN": 2.3, "change_of_the_vacuum_level_from_the_clean_face's_in_r²SCAN_eV": -1.76}, "lines": [{"line": "Hf 4f7/2", "atom": "Hf1", "which_is": "Hf in HfCp2Me2, bonded to 2 H and 12 C", "atoms_like_it_with_itself": 1, "bond_lengths_ang": {"H": [2.16, 2.31], "C": "2.24 to 2.52"}, "height_over_the_clean_face's_outermost_heavy_atom_ang": 2.3, "binding_energy_eV": {"r²SCAN": 22.85, "HSE06": 22.75, "PBEsol": 22.59}, "shifts": [{"from": "free HfCp2Me2's Hf bonded to 12 C", "eV": {"r²SCAN": 1.89, "HSE06": 1.97, "PBEsol": 1.8}, "initial-state_part_in_r²SCAN_eV": 2.59, "final-state_part_in_r²SCAN_eV": -0.7}], "in_r²SCAN": {"bader_charge_without_and_with_the_hole_e": [2.11, 1.97], "species'_gain_of_bader_electrons_with_the_hole": 0.11, "correction_for_the_hole's_images_already_included_eV": 2.54}}, {"line": "C 1s", "atom": "C2", "which_is": "C in HfCp2Me2, bonded to 3 H and Hf, and to Si of the surface", "atoms_like_it_with_itself": 1, "bond_lengths_ang": {"H": [1.09, 1.1, 1.11], "Hf": [2.45], "surface Si": [1.93]}, "height_over_the_clean_face's_outermost_heavy_atom_ang": 0.3, "binding_energy_eV": {"r²SCAN": 291.02, "HSE06": 291.08, "PBEsol": 291.05}, "shifts": [{"from": "free HfCp2Me2's C bonded to 3 H and Hf", "eV": {"r²SCAN": 2.59, "HSE06": 2.64, "PBEsol": 2.48}, "initial-state_part_in_r²SCAN_eV": 3.26, "final-state_part_in_r²SCAN_eV": -0.67}], "in_r²SCAN": {"bader_charge_without_and_with_the_hole_e": [-0.73, -1.4], "species'_gain_of_bader_electrons_with_the_hole": 0.16, "correction_for_the_hole's_images_already_included_eV": 2.45}}, {"line": "C 1s", "atom": "C3", "which_is": "C in HfCp2Me2, bonded to H, 2 C and Hf", "atoms_like_it_with_itself": 10, "bond_lengths_ang": {"H": [1.08], "C": [1.42, 1.42], "Hf": [2.44]}, "height_over_the_clean_face's_outermost_heavy_atom_ang": 3.1, "binding_energy_eV": {"r²SCAN": 291.45, "HSE06": 291.56, "PBEsol": 291.5}, "shifts": [{"from": "free HfCp2Me2's C bonded to H, 2 C and Hf", "eV": {"r²SCAN": 1.31, "HSE06": 1.34, "PBEsol": 1.26}, "initial-state_part_in_r²SCAN_eV": 1.92, "final-state_part_in_r²SCAN_eV": -0.61}], "in_r²SCAN": {"bader_charge_without_and_with_the_hole_e": [-0.23, -1.29], "species'_gain_of_bader_electrons_with_the_hole": 0.07, "range_of_the_like_atoms'_initial-state_shifts_from_this_one_eV": [-0.2, 0.17], "correction_for_the_hole's_images_already_included_eV": 2.56}}, {"line": "C 1s", "atom": "C4", "which_is": "C in HfCp2Me2, bonded to 3 H and Hf", "atoms_like_it_with_itself": 1, "bond_lengths_ang": {"H": [1.09, 1.1, 1.1], "Hf": [2.24]}, "height_over_the_clean_face's_outermost_heavy_atom_ang": 3.7, "binding_energy_eV": {"r²SCAN": 289.99, "HSE06": 290.06, "PBEsol": 290.06}, "shifts": [{"from": "free HfCp2Me2's C bonded to 3 H and Hf", "eV": {"r²SCAN": 1.57, "HSE06": 1.62, "PBEsol": 1.5}, "initial-state_part_in_r²SCAN_eV": 2.13, "final-state_part_in_r²SCAN_eV": -0.56}], "in_r²SCAN": {"bader_charge_without_and_with_the_hole_e": [-0.51, -1.23], "species'_gain_of_bader_electrons_with_the_hole": 0.08, "correction_for_the_hole's_images_already_included_eV": 2.63}}, {"line": "Si 2p3/2", "atom": "Si5", "which_is": "surface Si bonded to 4 O, and to C of the species", "atoms_like_it_with_itself": 1, "bond_lengths_ang": {"O": [1.7, 1.74, 1.76, 1.79], "species C": [1.93]}, "height_over_the_clean_face's_outermost_heavy_atom_ang": -1.4, "binding_energy_eV": {"r²SCAN": 108.53, "HSE06": 108.59, "PBEsol": 108.32}, "shifts": [{"from": "the substrate's own line", "eV": {"r²SCAN": -0.28, "HSE06": -0.26, "PBEsol": -0.25}, "initial-state_part_in_r²SCAN_eV": 0.25, "final-state_part_in_r²SCAN_eV": -0.53}], "in_r²SCAN": {"bader_charge_without_and_with_the_hole_e": [3.17, 3.03], "correction_for_the_hole's_images_already_included_eV": 2.33}}], "agreement_of_the_functionals": {"shifts_whose_sign_they_agree_on": 5, "shifts_whose_sign_they_disagree_on": 0, "their_mean_span": "0.11 eV, or 7% of the shifts' mean size"}, "clean_face's_top_atoms'_binding_energies_in_r²SCAN_eV": ["Si bonded to 4 O, 1.1 Å deep: 109.34"], "structure": {"about": "In Å, with z along the outward normal. The atoms with lines are numbered, and the rest of the species and the slab's nearest atoms follow.", "cell_ang": [[12.048, 0.0, 0.0], [-0.184, 12.041, 0.0], [0.0, 0.0, 25.0]], "atoms": ["Hf1 0.00 0.00 0.00", "C2 -0.25 1.43 -1.98", "C3 -1.10 -2.03 0.80", "C4 -0.92 1.49 1.40", "Si5 -0.99 1.68 -3.74", "C 2.19 1.16 0.40", "C 1.86 0.47 1.59", "C 1.88 -0.92 1.30", "C 2.24 -1.08 -0.07", "C 2.43 0.21 -0.62", "H 2.24 2.24 0.29", "H 1.62 0.92 2.54", "H 1.69 -1.72 2.00", "H 2.34 -2.01 -0.60", "H 2.71 0.42 -1.64", "C -0.61 -2.34 -0.50", "C -2.14 -1.08 0.66", "C -2.27 -0.78 -0.72", "C -1.33 -1.57 -1.43", "H 0.17 -3.04 -0.73", "H -0.77 -2.47 1.73", "H -2.72 -0.64 1.46", "H -2.96 -0.08 -1.16", "H -1.20 -1.56 -2.51", "H 0.56 2.13 -1.80", "H -1.10 1.57 -1.30", "H 0.12 0.39 -2.12", "H -0.99 1.13 2.43", "H -1.94 1.76 1.09", "H -0.32 2.41 1.43", "O -0.03 2.65 -4.75", "O -1.75 3.17 -3.24", "O -2.55 0.85 -3.67", "O -0.06 0.27 -4.31", "O 1.84 -3.05 -2.86", "O 4.25 -1.31 -3.32", "O -2.37 2.17 -6.22", "O -2.88 -3.95 -2.69", "O -0.49 -4.73 -3.10", "Si -3.08 3.95 -3.61", "Si 1.11 -4.49 -3.29", "Si 0.04 3.38 -6.16", "Si -4.14 1.23 -3.89", "Si 1.10 -0.17 -5.33", "O -5.40 0.30 -3.30", "Si 3.00 -2.30 -3.83", "O -2.17 -0.46 -6.12", "O 1.86 -5.56 -2.31", "O -4.28 2.79 -3.33", "H -3.82 -3.88 -2.88", "H 1.49 -6.45 -2.33"]}, "run_times": ["the ground state of a slab in VASP, in PBEsol and then r²SCAN and then HSE06, with its answer to a field (124 atoms): 1,149 s on 16 vCPUs (AMD EPYC).", "a core hole of a slab in VASP, in PBEsol and then r²SCAN and then HSE06, 5 runs (124 atoms): 678 to 975 s each on 16 vCPUs (AMD EPYC, Intel Xeon)."]}